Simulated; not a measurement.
{"formula": "Fe8Ni", "space_group": "I4/mmm", "property": "phonon-limited electrical resistivity", "method": {"name": "Harmonic phonons and their coupling to each spin's electrons by linear response in PBEsol, without spin–orbit coupling, and then the Boltzmann equation with the spins held in the ground state's order, whose result our own script scales to the converged plasma energies", "program": "dft", "known_error": "It leaves out magnons and disorder of the spins, and in our tests it gave 0.24 to 0.79 times the measured resistivities of seven magnets that are ordered at 300 K, and Fe's current a polarisation of 21%, against 77% measured in a film (arXiv:2412.20531)."}, "notes": ["Its metals are perfectly ordered here, and a real alloy of them may not be. The resistivity is the ordered model's. Scattering by disorder is left out, and can far outweigh the phonons', so the disordered alloy's may be many times higher.", "The mesh of phonons stands for a supercell 15 Å wide.", "The resistivity that is given without an axis is the inverse of the conductivity's mean over directions, any mean free path is a mean too, and each plasma energy a root mean square.", "The current is shared between the spins by Ziman's formula, as if only phonons scattered, and no collision flipped a spin.", "Magnons and disorder of the spins are left out. They add to the resistivity and mix the two spins' currents, the more so the nearer the ordering temperature is, which isn't calculated here.", "A magnet's phonons are interpolated plainly, with no correction from the mesh for the Fermi surface, which can put λ a fifth or more off.", "These numbers are for spins that are held in order, which can itself make directions differ. If the real crystal orders only below 300 K, or not at all, then at 300 K its current isn't polarised, and any disordered moments may scatter more than the phonons do.", "It's in PBEsol since we don't run r²SCAN's linear response on magnets.", "The remaining notes are on the crystal's structure and ground state.", "r²SCAN can give a metal moments that are too large, or that the real one lacks, and can choose the wrong order."], "caution": "Some of these results are doubtful; see the notes after them.", "structure": {"cell": {"a": 8.57, "c": 2.848}, "sites": [["Fe", "8h", 0.3334, 0.3334, 0], ["Fe", "8i", 0.3332, 0, 0], ["Ni", "2a", 0, 0, 0]], "relaxed_in": "r²SCAN", "starting_structure": "a calculated one from the Alexandria database"}, "values": {"resistivity_300K_microohm_cm": 9.6, "resistivity_by_axis_300K_microohm_cm": {"a": 9.9, "c": 9.1}, "current_weighted_mean_free_path_300K_nm": 12, "currents_spin_polarisation_towards_the_majority_percent": 76, "carriers_by_spin": {"majority": {"plasma_energy_eV": 4.8, "states_at_fermi_level_per_eV_per_atom": 0.57, "electron_phonon_coupling_lambda": 0.25, "transport_electron_phonon_coupling": 0.26}, "minority": {"plasma_energy_eV": 2.8, "states_at_fermi_level_per_eV_per_atom": 0.58, "electron_phonon_coupling_lambda": 0.56, "transport_electron_phonon_coupling": 0.63}}}, "ground_state": {"method": "r²SCAN", "program": "dft", "energy_above_hull_meV_per_atom": 0, "magnetic_order": "ferromagnetic"}, "notes_on_the_results": {"notes": ["The values aren't for the structure given, but for the one to which it relaxes again in PBEsol, where its volume is 5.1% smaller. The moments within its atoms' spheres are 15% below the ground state's, and its net moment is 19.73 μB per formula unit, against the ground state's 22.30.", "Any mean free path isn't scaled to the converged plasma energies, and its convergence wasn't checked. With an eighth of the points on the mesh for the Fermi surface, the resistivity differs by up to 4%. For any spin that carries much of the current, the full mesh's density of states is within 3% of the converged one. The phonons' own mesh wasn't refined."]}, "run_times": {"this_property": ["PBEsol single point (9 atoms, 81 k-points, spin-polarised): 6 s on 4 vCPUs (Intel Xeon 6975P-C).", "PBEsol single point (9 atoms, 1,029 k-points, spin-polarised): 3 s on one H100 GPU.", "PBEsol relaxation, 2 runs (9 atoms, spin-polarised): 4 s (1,029 k-points, 4 steps) and 4 s (375 k-points, 6 steps) on one H100 GPU.", "PBEsol DFPT electron–phonon coupling with its ground state and Boltzmann resistivity (9 atoms, 192 k-points, 24-point q-mesh, 5,184-point fine k- and q-mesh, spin-polarised): 2.4 h on 60 vCPUs (Intel Xeon).", "Together these used 144 vCPU-hours and 10 s of an H100."]}}